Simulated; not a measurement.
{"formula": "Ca6In2NS", "space_group": "Fm-3m", "property": "Bader charges", "method": {"name": "r²SCAN+rVV10, with Bader's analysis of the density", "program": "our DFT code", "known_error": "In our tests on over 100 crystals, our DFT code's and VASP's mean charges of an element differed by 0.01 e in the median, and by about 0.3 e at most, in perchlorates, where our DFT code's match a calculation with all the electrons."}, "notes": ["A Bader charge is not an oxidation state: in a salt it's usually smaller, and in an alloy it also counts how the atoms share the space.", "Our own script averages the atoms' charges, and gives any maximum of the density on a bond between two like atoms of a non-metal or metalloid to those atoms.", "The remaining notes are on the crystal's structure and ground state.", "r²SCAN+rVV10 can choose the wrong magnetic order, or give one to a crystal that really has none."], "caution": "The crystal's structure or ground state is in some doubt; see the notes after the results.", "structure": {"cell": {"a": 10.226}, "sites": [["Ca", "24e", 0.2342, 0, 0], ["In", "8c", 0.25, 0.25, 0.25], ["N", "4a", 0, 0, 0], ["S", "4b", 0.5, 0.5, 0.5]], "relaxed_in": "r²SCAN+rVV10", "starting_structure": "a calculated one from the Alexandria database"}, "values": {"mean_charges_e": {"Ca": 1.34, "In": -2.18, "N": -2.08, "S": -1.64}, "mean_basin_volumes_Å3": {"Ca": 15.8, "In": 60.7, "N": 20.1, "S": 31.2}}, "ground_state": {"method": "r²SCAN+rVV10", "program": "our DFT code", "energy_above_hull_meV_per_atom": 47, "magnetic_order": "antiferromagnetic"}, "notes_on_the_results": {"notes": ["The remaining notes are on the crystal's structure and ground state.", "In its magnetic order, a distortion strains the crystal by up to 0.3% and shifts atoms by up to 0.01 Å, which is averaged out in the structure that is given.", "In r²SCAN+rVV10, a gap as narrow as this crystal's is often half the real one, or less."]}, "run_times": {"this_property": ["Our DFT code, r²SCAN+rVV10 single point with Bader charges (20 atoms, 108 k-points, spin-polarised): 45 s on 16 vCPUs (AMD EPYC)."]}}